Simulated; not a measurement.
{"material": "amorphous Al₅₈P₂₄Si₁₈ oxide", "family": "silicate glasses and oxynitrides", "design": {"base": "Al", "second": "Si", "second_percent": 18, "third": "P", "third_percent": 24, "fourth": null, "fourth_percent": 0, "nitrogen": 0}, "nominal_atomic_percent": {"Al": 20.49, "O": 64.66, "P": 8.48, "Si": 6.36}, "method": "One cell of this glass, which learned potentials quenched from the melt and DFT then relaxed. One cell's values scatter about the glass's. Springs kept the hot anions from pairing. So fast a quench leaves more disorder than a real glass has, and the composition may really crystallise or unmix. VASP then calculated the cells in r²SCAN+rVV10 at one k-point, without spin. A cell counts as relaxed if no force is over 0.15 eV/Å. A learned potential proposes how the ions follow a strain or a field, and directions in which it slides are pinned. That can leave one cell's modulus a fifth too high. The moduli are Voigt's averages, an upper bound. Neighbours are counted within 1.32 times the cation's usual distance to its three nearest anions, and their means are over the cations. The mean bond length averages each kind of bond's median. The formation energy is from the elements' crystals and molecules, whose runs had their own cutoff and k-meshes, with no correction. The electrons' responses are plain r²SCAN's. The spectrum is of independent electrons on a finer mesh, with the empty bands raised by HSE06's shift. Tauc's line is fitted where α is 30,000 to 200,000 per cm, and no gap is given where it ends well below the cells' lowest transitions. The index is at 633 nm, from ε∞ in a finite field, with that spectrum's dispersion.", "check_against_measurements": {"summary": "Against measurements on dense films and bulk glasses of oxides and oxynitrides, this method's mean error, and its root-mean-square error in a change, were: density 1% low and 5% (45 cases); Young's modulus 18% low and 21% (29 cases); index 1% high and 3% (34 cases); dielectric constant κ 3% low and 37% (76 cases); Tauc gap 13% low and 23% (31 cases, and 1 with no value). Over amorphous materials of all sorts, they were 1% high and 2% for 50 bond lengths, and 1% high and 13% for 53 coordination numbers. No formation energy or thermal conductivity was compared.", "properties": {"density": {"bar": "met", "least_change_taken_as_resolved": "12%"}, "Young's modulus": {"bar": "missed, with an error in a change of 21% (23% among films), against a bar of 11% and 64% for predicting no change", "least_change_taken_as_resolved": "26%"}, "refractive index": {"bar": "missed, with an error in a change of 4.1% among films, against a bar of 3.5% and 19% for predicting no change", "least_change_taken_as_resolved": "7%"}, "dielectric constant κ": {"bar": "missed, with an error in a change of 37% (45% among films), against a bar of 15% and 90% for predicting no change", "least_change_taken_as_resolved": "45%"}, "Tauc gap": {"bar": "missed, with an error in a change of 23%, against a bar of 9% and 39% for predicting no change", "least_change_taken_as_resolved": "26%"}, "mean bond length": {"bar": "missed, with an error in a change of 2.7% among films, against a bar of 2% and 22% for predicting no change", "least_change_taken_as_resolved": "4%"}, "mean coordination number": {"bar": "missed, with an error in a change of 13% (15% among films), against a bar of 10% and 69% for predicting no change", "least_change_taken_as_resolved": "17%"}}}, "atoms_in_the_cell": {"Al": 21, "O": 66, "P": 9, "Si": 6}, "density_g_per_cm3": 2.784, "youngs_modulus_gpa": 95.733, "mean_coordination": 4.111, "mean_bond_length_angstrom": 1.685, "formation_energy_ev_per_atom": -2.941, "bulk_modulus_gpa": 67.639, "shear_modulus_gpa": 37.866, "failures": [], "structure_from_the_learned_potential": {"cubic_cell_side_angstrom": 10.696, "positions_angstrom": {"Al": [[9.811, 2.469, 4.2], [6.847, 8.675, 2.081], [3.019, 8.043, 6.642], [7.372, 0.52, 6.703], [7.099, 6.282, 6.471], [5.229, 3.798, 9.58], [9.773, 9.082, 2.57], [3.767, 10.613, 5.229], [6.032, 8.403, 5.223], [2.646, 6.281, 2.715], [4.772, 6.774, 8.493], [2.017, 2.832, 9.188], [3.759, 2.574, 7.059], [9.209, 8.114, 5.238], [2.909, 0.472, 0.453], [7.834, 7.38, 8.938], [8.512, 2.141, 0.615], [2.292, 0.061, 7.974], [1.009, 8.046, 9.271], [5.605, 6.15, 3.7], [3.432, 4.035, 4.502]], "O": [[2.376, 9.008, 8.054], [2.323, 10.094, 4.361], [7.694, 2.751, 1.995], [10.318, 8.929, 6.301], [4.37, 5.458, 9.666], [7.008, 10.351, 2.572], [5.597, 8.226, 0.934], [4.525, 0.778, 3.92], [8.855, 3.223, 7.772], [2.445, 1.014, 9.5], [9.758, 4.125, 3.779], [10.527, 9.371, 8.748], [1.918, 7.828, 5.27], [8.592, 3.522, 10.284], [0.035, 2.607, 5.763], [7.54, 4.619, 6.229], [9.835, 10.576, 1.763], [8.992, 0.099, 7.237], [0.728, 6.919, 7.896], [9.577, 6.716, 4.305], [4.398, 3.414, 5.764], [4.795, 8.316, 9.298], [2.913, 8.016, 2.994], [4.41, 9.041, 5.809], [5.746, 6.52, 5.41], [7.046, 2.22, 6.435], [5.659, 10.38, 10.431], [0.576, 8.683, 3.297], [6.761, 10.288, 5.26], [9.609, 5.823, 1.773], [7.631, 7.94, 6.003], [5.369, 2.872, 2.978], [0.296, 1.482, 3.333], [10.644, 7.634, 0.013], [8.226, 6.495, 10.33], [1.824, 4.341, 5.163], [7.968, 0.828, 10.312], [8.98, 6.54, 7.607], [4.018, 1.36, 1.486], [1.475, 0.503, 1.378], [2.994, 2.709, 3.373], [2.167, 4.355, 10.127], [6.429, 0.263, 8.101], [8.563, 8.16, 1.647], [3.923, 2.92, 8.773], [8.471, 1.329, 4.346], [1.084, 5.782, 3.088], [0.766, 0.318, 7.153], [0.284, 2.584, 9.205], [3.456, 9.504, 0.332], [7.683, 9.026, 9.345], [0.004, 4.907, 6.659], [3.258, 5.772, 1.164], [3.919, 5.52, 3.689], [2.371, 6.923, 9.859], [10.25, 2.136, 1.052], [6.503, 5.144, 2.624], [5.708, 3.635, 0.492], [10.306, 5.044, 9.089], [6.444, 3.78, 8.323], [3.433, 0.824, 6.759], [3.682, 6.616, 7.234], [6.472, 6.626, 8.099], [1.938, 3.211, 7.32], [6.126, 7.9, 3.476], [8.848, 9.41, 4.048]], "P": [[10.357, 5.889, 7.827], [4.86, 9.073, 10.599], [2.934, 5.637, 10.398], [1.933, 8.667, 3.984], [10.308, 10.028, 7.374], [0.151, 1.033, 1.89], [0.955, 3.702, 6.191], [7.429, 3.457, 7.203], [4.195, 1.886, 2.91]], "Si": [[9.334, 6.953, 0.677], [7.74, 10.672, 3.957], [7.068, 10.505, 9.501], [10.192, 5.581, 3.281], [6.406, 3.683, 1.947], [9.688, 3.486, 9.182]]}}, "structure_relaxed_by_dft": {"cubic_cell_side_angstrom": 10.728, "positions_angstrom": {"Al": [[9.85, 2.479, 4.206], [6.88, 8.706, 2.097], [3.048, 8.073, 6.679], [7.413, 0.52, 6.717], [7.098, 6.298, 6.491], [5.238, 3.803, 9.598], [9.816, 9.095, 2.598], [3.786, 10.65, 5.247], [6.049, 8.431, 5.234], [2.656, 6.294, 2.719], [4.796, 6.785, 8.532], [2.021, 2.847, 9.213], [3.754, 2.585, 7.074], [9.226, 8.126, 5.26], [2.916, 0.481, 0.448], [7.868, 7.4, 8.954], [8.516, 2.147, 0.604], [2.297, 0.061, 7.997], [1.014, 8.066, 9.295], [5.616, 6.17, 3.708], [3.435, 4.056, 4.521]], "O": [[2.388, 9.036, 8.081], [2.35, 10.113, 4.378], [7.707, 2.755, 1.992], [10.333, 8.951, 6.315], [4.378, 5.467, 9.698], [7.045, 10.382, 2.583], [5.614, 8.29, 0.959], [4.533, 0.793, 3.937], [8.877, 3.251, 7.8], [2.449, 1.018, 9.521], [9.796, 4.137, 3.779], [10.554, 9.382, 8.761], [1.943, 7.863, 5.31], [8.617, 3.535, 10.315], [0.032, 2.626, 5.771], [7.547, 4.637, 6.27], [9.902, 10.58, 1.781], [9.026, 0.089, 7.262], [0.723, 6.938, 7.924], [9.61, 6.736, 4.319], [4.396, 3.441, 5.79], [4.804, 8.309, 9.364], [2.909, 8.027, 3.015], [4.433, 9.074, 5.829], [5.75, 6.543, 5.419], [7.1, 2.224, 6.453], [5.664, 10.409, 10.429], [0.582, 8.709, 3.344], [6.796, 10.315, 5.278], [9.646, 5.862, 1.779], [7.643, 7.954, 6.018], [5.383, 2.869, 2.972], [0.299, 1.505, 3.319], [10.681, 7.674, 0.014], [8.264, 6.531, 10.356], [1.824, 4.348, 5.179], [7.979, 0.828, 10.336], [9.01, 6.557, 7.623], [4.015, 1.354, 1.508], [1.479, 0.548, 1.362], [3.013, 2.73, 3.388], [2.18, 4.363, 10.161], [6.456, 0.271, 8.11], [8.595, 8.192, 1.658], [3.923, 2.935, 8.788], [8.523, 1.323, 4.357], [1.09, 5.804, 3.1], [0.768, 0.296, 7.17], [0.286, 2.604, 9.225], [3.471, 9.546, 0.332], [7.694, 9.048, 9.348], [0.015, 4.918, 6.69], [3.255, 5.796, 1.161], [3.927, 5.534, 3.697], [2.361, 6.923, 9.882], [10.247, 2.116, 1.045], [6.499, 5.153, 2.629], [5.717, 3.642, 0.483], [10.332, 5.063, 9.108], [6.456, 3.764, 8.344], [3.424, 0.834, 6.771], [3.704, 6.64, 7.269], [6.497, 6.64, 8.129], [1.931, 3.212, 7.334], [6.148, 7.922, 3.487], [8.869, 9.421, 4.063]], "P": [[10.387, 5.908, 7.849], [4.873, 9.106, 10.638], [2.94, 5.65, 10.426], [1.945, 8.686, 4.016], [10.338, 10.045, 7.391], [0.147, 1.034, 1.884], [0.953, 3.715, 6.207], [7.453, 3.465, 7.229], [4.205, 1.894, 2.922]], "Si": [[9.367, 6.991, 0.679], [7.777, 10.701, 3.972], [7.085, 10.532, 9.515], [10.226, 5.6, 3.29], [6.415, 3.689, 1.944], [9.716, 3.502, 9.212]]}}, "run_times": ["melt and quench on the learned potential PET-MAD-S 1.6 (with VASP's single points, to correct its pressure), 6 runs (96 to 102 atoms): 4,772 to 9,755 s each on 4 vCPUs (AMD EPYC, Intel Xeon).", "r²SCAN+rVV10 relaxation in VASP, 6 runs (96 to 102 atoms): 311 to 478 s each on 16 vCPUs (AMD EPYC, Intel Xeon).", "r²SCAN response to a field in VASP, 4 runs (99 to 102 atoms): 821 to 1,892 s each on 16 vCPUs (AMD EPYC).", "r²SCAN+rVV10 force constants in VASP, 4 runs (99 to 102 atoms): 552 to 767 s each on 16 vCPUs (AMD EPYC).", "r²SCAN+rVV10 elastic constants in VASP, 6 runs (96 to 102 atoms): 549 to 1,217 s each on 16 vCPUs (AMD EPYC, Intel Xeon).", "HSE06 levels in VASP, 4 runs (99 to 102 atoms): 102 to 192 s each on 16 vCPUs (AMD EPYC, Intel Xeon).", "r²SCAN optical spectrum in VASP, 4 runs (99 to 102 atoms): 486 to 675 s each on 16 vCPUs (AMD EPYC).", "r²SCAN response to a field in VASP (again, by damped steps, as the Born charges had missed their sum rule) (102 atoms): 2,333 s on 16 vCPUs (AMD EPYC)."]}